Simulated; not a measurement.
{"formula": "Mg5RhIn2", "space_group": "I4/mmm", "property": "relaxed structure and formation energy", "method": {"name": "r²SCAN", "program": "dft", "known_error": "On alloys and other crystals with few anions or none in our tests, it missed measured formation enthalpies by 0.05 eV per atom and volumes by 1.5% on average. Its competing phases and elements may have used any of our builds. Put on one zero, their energies agreed within 0.13 meV per atom in nine of ten, but about one magnetic run in fifty ended in another state."}, "notes": ["A learned potential took the relaxation's first steps, and DFT finished it. No distortion of lower symmetry was looked for, except any that an order of spins or orbitals brings, so the crystal may be unstable against one.", "The hull is built from a list of measured and predicted phases of these elements, in the same method. Most of those were relaxed by a learned potential and then loosely by DFT, which in a few left the potential's cell as it was.", "In our tests the cohesive energies of 22 transition metals missed by 0.4 eV per atom on average, and a compound carries its elements' errors in proportion.", "The states at the Fermi level are averaged over about 0.1 eV.", "A label such as Mg1 counts that element's sites, in the structure's order.", "The formation energy is relative to hcp Mg, fcc Rh and tetragonal In.", "Our list of phases has no other structure of this formula, so none was compared."], "structure": {"cell": {"a": 4.404, "c": 16.411}, "sites": [["Mg", "2a", 0, 0, 0], ["Mg", "8g", 0, 0.5, 0.1113], ["Rh", "2b", 0, 0, 0.5], ["In", "4e", 0, 0, 0.2471]], "relaxed_in": "r²SCAN", "before_relaxation": {"source": "a calculated one from the Alexandria database", "space_group": "I4/mmm", "cell": {"a": 4.47, "c": 16.298}, "sites": [["Mg", "2a", 0, 0, 0], ["Mg", "8g", 0, 0.5, 0.1098], ["Rh", "2b", 0, 0, 0.5], ["In", "4e", 0, 0, 0.2469]]}}, "values": {"formation_energy_eV_per_atom": -0.195, "energy_above_hull_meV_per_atom": 90, "cohesive_energy_eV_per_atom": 2.54, "band_gap_eV": 0.0, "states_at_fermi_level_per_eV_per_atom": 0.32, "unenhanced_sommerfeld_coefficient_mJ_per_K2_per_mol_of_atoms": 0.76, "density_g_per_cm3": 4.74, "volume_Å3_per_atom": 19.9, "magnetic_order": "none", "dimensions_of_bonding": 3, "is_polar": false, "nearest_neighbours_Å": {"Mg–Mg": 2.86, "Mg–Rh": 2.86, "In–In": 3.12}, "neighbours": {"Mg1": "8 Mg at 2.86 Å and 4 Rh at 3.11 Å [cuboctahedron]", "Mg2": "6 Mg (2 at 2.86 and 4 at 3.11 Å), 2 Rh at 2.86 Å and 4 In (2 at 3.13 and 2 at 3.20 Å)", "Rh": "12 Mg (8 at 2.86 and 4 at 3.11 Å) [cuboctahedron]", "In": "4 In at 3.12 Å and 8 Mg (4 at 3.13 and 4 at 3.20 Å) [cuboctahedron]"}, "lowest_mixture_of_other_formulas": [{"formula": "Mg3RhIn", "space_group": "Cmcm", "share_of_atoms": 0.625, "formation_energy_eV_per_atom": -0.377, "structure_is_by_analogy": true}, {"formula": "Mg2In", "space_group": "P-62m", "share_of_atoms": 0.375, "formation_energy_eV_per_atom": -0.13, "structure_is_from": "the Materials Project"}], "energy_above_that_mixture_meV_per_atom": 90}, "notes_on_the_results": {"notes": ["No lower state came from starting with parallel or opposed spins."]}, "run_times": {"relaxation_and_ground_state": ["The learned potential PET-MAD, first guess at the structure, which DFT may not use (8 atoms): 17 s on 4 vCPUs (AMD EPYC).", "r²SCAN single point, 8 runs: from 4 s (8 atoms, 256 k-points, light settings) to 10 s (16 atoms, 128 k-points, spin-polarised, light settings) on 4 vCPUs (AMD EPYC), summing to 57 s.", "r²SCAN single point, 2 runs (16 atoms, spin-polarised, light settings): 8 s (128 k-points) and 10 s (144 k-points) on 16 vCPUs (AMD EPYC).", "r²SCAN relaxation (8 atoms, 243 k-points, 4 steps): 12 s on 4 vCPUs (AMD EPYC).", "r²SCAN relaxation (8 atoms, 512 k-points, 6 steps): 10 s on 16 vCPUs (AMD EPYC).", "r²SCAN single point with band energies (8 atoms, 400 k-points, bands at 157 k-points): 7 s on 16 vCPUs (Intel Xeon).", "Together these used 15 vCPU-minutes."]}}